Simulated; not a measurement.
{"kind": "the pinning of a ferroelectric domain wall by a point defect", "material": "HfO₂", "phase": "the polar orthorhombic phase (Pca2₁), with its long axis a, its polar and spacer layers of oxygen stacked along b, and its polar axis c. Its non-polar parent is taken as the cubic fluorite", "condition": "on its own relaxed lattice", "wall": "180° wall on (010), with the tetragonal pattern kept and the polar layers in register", "domains": "B is A under the operation (−a,b,−c) about a cation's site of the cubic fluorite. The tetragonal pattern is the oxygen columns' alternating shift along a.", "route": "As the wall moves, each oxygen stays within its own tetrahedron of cations.", "defect": "H in place of O, with a charge of +1", "site": "at (0.25, 0.25, 0.25) of the non-polar parent's cell. The oxygen's site has 4 cation neighbours in A and 4 in B", "method": "Plane-wave PAW DFT at 0 K, with no applied field and no zero-point energy, in our DFT code, whose builds are named with the runs below. The main method is r²SCAN+rVV10, on whose forces the structures were relaxed. The periodic cell has 216 sites and two walls, and is 45 Å long. Its vectors are held at the clean cell's, midway through a step. The defect repeats every 7.3 Å along the wall, one to 53 Å², and every energy is for that area. A uniform background balances its charge, with no correction. Its images make a charged sheet, whose field can attract a wall that is more polarisable than a domain. One wall was put at 4 places, 5.0 Å apart. At each, the defect began on its own site, wherever the switching had carried that, and its diffusion wasn't searched. Deep in a domain the defect lies 15.0 Å or more from either wall. Each time DFT relaxed it, the learned potential PET-MAD then relaxed 11 shaken copies, and DFT tried the lowest other forms that it found, and those from the wall's other places, if any. PET-MAD also relaxed up to 8 starts each time with one nearby oxygen moved by about 1 Å. DFT tried up to three low forms from those, and any like forms from the other places, short of a hop, which lowered none of the structures. A wall's stated distance leaves out any slide or lean of under a fifth of a step. At its lowest place, the host's moves and any empty site count from a clean cell whose wall lies only about there, which can shift them by 0.1 Å or more. A climbing elastic band joins each place to the next. It began on the clean wall's path, and on another too where PET-MAD found a lower one from other orders of the moving rows. The values in r²SCAN, PBEsol, LDA and HSE06 are single points on the main method's structures, stretched to each one's own lattice, which tend to agree better than separate relaxations would. At this wall the LDA can favour the form halfway through a step, where it usually has no point. So its barriers, which count from a band's ends, can lie far under its highest climbs, as they did by 21 to 69% in three alloys that are rich in Zr. Our DFT code's energies are on a shifted 2×2×1 k-mesh, at a cutoff of 540 eV (510 in HSE06). Its search for lower electronic states was on for each of those points, which were closed shells, without spin.", "numerical_checks": "For 55 cases in AlN, GaN and ZnO, a cell of 1.5 or 2 times the area, with longer columns, changed 54 bindings by 0.012 eV on average (7% of their mean size, and 0.15 eV at most, though some under 0.04 eV rose by half or more), and one by 0.22 eV, or 46% (GaN's N vacancy with a charge of +3, which took another form in the wider cell). But the barrier through the defect, less the clean wall's, fell in 46 of the 47 that have one, on average by about 100% of its mean size, and in nine enough to change its sign. For three defects in PbTiO₃, at 2.25 times the area, those two changes were 27% and 87%. For six at HfO₂'s Pbca wall, at twice the area, they were 7% and 104%, and for a charged vacancy the second changed sign. At another of HfO₂'s (010) walls three bindings fell by 8 to 38%, most for a charged vacancy that had held the wall partway through a step. So barriers, and such bindings, hold only for the cell that is named. Other walls of fluorites, and the niobates, hadn't been compared so. In 16 cases VASP's bindings on the same structures differed by 4% on average. Three times as many shaken copies changed none of 15 defects in AlN, HfO₂ and PbTiO₃ by over 1 meV, but shakes can miss a lower form altogether. Only fluorites can have had such starts, and the method says if they did. ", "series": ["The 180° wall on (010), with the tetragonal pattern kept and the polar layers in register, moving so that each oxygen stays within its own tetrahedron of cations, in HfO₂, on its own relaxed lattice, with a defect at (0.25, 0.25, 0.25) of the non-polar parent's cell, in a supercell of 216 sites, changing the defect", "The 180° wall on (010), with the tetragonal pattern kept and the polar layers in register, moving so that each oxygen stays within its own tetrahedron of cations, with H in place of O, with a charge of +1, at (0.25, 0.25, 0.25) of the non-polar parent's cell, in a supercell of 216 sites, changing the crystal"], "lab_check": "No measured wall energy, barrier or binding energy was found for HfO₂ or ZrO₂, so these values are unchecked. Of the first twelve 180° walls calculated in Hf₀.₅Zr₀.₅O₂, the main method's lowest is the one that is locally Pbca, which is the one that has been imaged (PMC8814215). That is a weak test, since earlier calculations agree. A preprint's line scans find more La at two of HfO₂'s walls than in the domains (arXiv:2603.15041), and our mark, set beforehand, was that La paired with a vacancy binds by over 0.05 eV at more than half of the walls. It does so at four of the six that were calculated, one of them by only 0.07 eV, and the other two give no binding, since the vacancy hops. That too is weak, as it tests only a sign, and our rule for telling a hop was settled after those runs.", "frame": "The wall lies in the xy plane, with the domain A above it and B below, and a step moves it upwards, so that B grows. From the non-polar parent, A's cations are shifted against its anions towards +x, and B's towards −x, and at a 90° wall both towards +z as well. A row is a line of atoms along x.", "meanings": "The binding energy is how far the lowest of the wall's places lies below the defect deep in the domain that it prefers. It's about zero or negative for a defect that repels the wall. It's counted from the named site, and another may be far lower even in a domain. The highest climb is the largest rise from any place to a later one as the wall passes, where steps beyond those calculated are taken to have the clean barrier.", "binding_energy_eV": {"r²SCAN+rVV10": 0.46, "r²SCAN": 0.461, "PBEsol": 0.426, "LDA": 0.439, "HSE06": 0.467}, "energy_deep_in_B_less_that_deep_in_A_eV": {"r²SCAN+rVV10": -0.001, "r²SCAN": 0.0, "PBEsol": -0.001, "LDA": -0.001, "HSE06": 0.001}, "clean_wall's_barrier_eV": {"r²SCAN+rVV10": 0.264, "r²SCAN": 0.282, "PBEsol": 0.234, "LDA": 0.191, "HSE06": 0.254}, "barrier_of_the_step_through_the_defect_upwards_and_downwards_eV": {"r²SCAN+rVV10": [0.447, 0.076], "r²SCAN": [0.44, 0.074], "PBEsol": [0.419, 0.074], "LDA": [0.428, 0.066], "HSE06": [0.426, 0.055]}, "highest_climb_to_pass_the_defect_upwards_and_downwards_eV": {"r²SCAN+rVV10": [0.724, 0.725], "r²SCAN": [0.743, 0.743], "PBEsol": [0.66, 0.661], "LDA": [0.63, 0.631], "HSE06": [0.722, 0.721]}, "agreement": "The methods agree on the sign of the defect's binding energy to the wall, and span 9% of the largest value. The methods disagree on the sign of the barrier of the step through the defect, as the mean of its two directions, less the clean wall's, and span 146% of the largest value. The methods agree on the sign of the highest climb to pass the defect, in the harder direction, less the clean wall's barrier, and span 9% of the largest value.", "as_the_wall_passes": {"states": ["defect deep in A", "wall 5.1 Å below the defect", "top of band 1", "wall 0.0 Å below the defect", "top of band 2", "wall 5.0 Å above the defect", "top of band 3", "wall 10.0 Å above the defect", "defect deep in B"], "energies_eV": {"r²SCAN+rVV10": [0.0, -0.092, -0.017, -0.461, -0.014, -0.09, 0.228, -0.013, -0.001], "r²SCAN": [0.0, -0.096, -0.025, -0.461, -0.021, -0.095, 0.23, -0.013, 0.0], "PBEsol": [0.0, -0.084, -0.012, -0.427, -0.008, -0.082, 0.208, -0.012, -0.001], "LDA": [0.0, -0.081, -0.015, -0.44, -0.012, -0.078, 0.189, -0.012, -0.001], "HSE06": [0.0, -0.097, -0.044, -0.467, -0.041, -0.095, 0.203, -0.013, 0.001]}}, "in_r²SCAN+rVV10": {"clean_wall_energy_mJ_per_m2": 420, "single_domain": {"lattice_Å": {"a": 5.231, "b": 5.018, "c": 5.043}, "change_of_polarisation_as_the_wall_passes_by_Berry_phases_µC_per_cm2": 108.0}, "deep_in_A": {"H in place of O": {"distances_to_the_nearest_counter_ions_Å": [2.1, 2.12, 2.29, 2.45], "Bader_charge": -0.65}, "furthest_move_of_a_host_atom": "O, by 0.14 Å"}, "deep_in_B": {"H in place of O": {"distances_to_the_nearest_counter_ions_Å": [2.1, 2.12, 2.29, 2.45], "Bader_charge": -0.65}, "furthest_move_of_a_host_atom": "O, by 0.14 Å"}, "at_the_lowest_of_the_wall's_places": {"H in place of O": {"distances_to_the_nearest_counter_ions_Å": [2.02, 2.02, 2.64, 2.64], "Bader_charge": -0.64}, "furthest_move_of_a_host_atom": "O, by 0.20 Å"}}, "from_the_last_filled_level_to_the_first_empty_one_on_the_k-mesh_deep_in_A_deep_in_B_and_at_the_lowest_place_eV": {"about": "The charged sheet bends the bands across this cell, which can narrow these by 1 eV or more, and in a squat cell its images can widen them. So they're neither the crystal's gap nor a lone defect's level.", "r²SCAN+rVV10": [4.04, 4.04, 4.37], "HSE06": [5.07, 5.07, 5.44], "with_the_walls_and_no_defect": {"r²SCAN+rVV10": 4.94, "HSE06": 6.09}}, "structure_in_r²SCAN+rVV10": {"about": "The atoms within 3.9 Å of the defect at the lowest of the wall's places, in Å from it.", "atoms": ["H 0.000 0.000 0.000", "Hf 1.191 -1.033 1.268", "Hf -1.190 -1.035 -1.267", "O 2.357 0.563 0.099", "O -2.359 0.563 -0.095", "O 0.000 -2.516 0.002", "O -0.001 2.560 0.000", "Hf 1.429 1.798 -1.294", "Hf -1.430 1.800 1.296", "O -0.551 -1.677 2.223", "O 0.551 -1.680 -2.221", "O 0.364 0.853 -2.720", "O -0.366 0.857 2.722", "O 2.528 -1.980 0.013", "O -2.530 -1.979 -0.013", "O -2.100 -0.164 -2.832", "O 2.098 -0.162 2.835", "O -2.009 2.445 -2.276"]}, "run_times": ["r²SCAN+rVV10 relaxation of the unit cell in our DFT code, with starts or steps proposed by the learned potential PET-MAD, and its Berry phases (12 atoms): 73 s on 8 vCPUs (AMD EPYC).", "r²SCAN+rVV10 relaxations and elastic bands of a clean wall in our DFT code, with starts or steps proposed by the learned potential PET-MAD (108 atoms): 2,751 s on 8 vCPUs (AMD EPYC).", "r²SCAN+rVV10 single points in our DFT code, with a search for lower electronic states (108 atoms): 905 s on 8 vCPUs (AMD EPYC).", "r²SCAN+rVV10 relaxations and elastic bands of the clean wall in the defect's cell, in our DFT code, with starts or steps proposed by the learned potential PET-MAD (216 atoms): 2,625 s on 32 vCPUs (AMD EPYC).", "r²SCAN+rVV10 relaxations of the defect with the wall at one place, in our DFT code, with starts or steps proposed by the learned potential PET-MAD, 6 runs (216 atoms): 504 to 1,007 s each on 16 vCPUs (AMD EPYC, Intel Xeon).", "r²SCAN+rVV10 relaxations in our DFT code, where the defect's forms at the wall's places differed, from each other's: 18 s on 16 vCPUs (AMD EPYC).", "a search by the learned potential PET-MAD for forms of the defect with one anion moved far, and r²SCAN+rVV10 relaxations in our DFT code of any low ones, 6 runs: 74 to 238 s each on 16 vCPUs (AMD EPYC, Intel Xeon).", "r²SCAN+rVV10 elastic bands of one step of the wall, in our DFT code, with starts or steps proposed by the learned potential PET-MAD, 3 runs (216 atoms): 2,009 to 3,120 s each on 16 vCPUs (AMD EPYC, Intel Xeon).", "r²SCAN+rVV10 single points in our DFT code, with a search for lower electronic states, 2 runs (216 atoms): 1,195 to 8,106 s each on 16 vCPUs (AMD EPYC, Intel Xeon).", "r²SCAN relaxation of the unit cell in our DFT code, with starts or steps proposed by the learned potential PET-MAD, and its Berry phases (12 atoms): 61 s on 8 vCPUs (AMD EPYC).", "r²SCAN single points in our DFT code, with a search for lower electronic states, 2 runs (216 atoms): 1,281 to 2,611 s each on 16 vCPUs (AMD EPYC).", "PBEsol relaxation of the unit cell in our DFT code, with starts or steps proposed by the learned potential PET-MAD, and its Berry phases (12 atoms): 63 s on 8 vCPUs (AMD EPYC).", "PBEsol single points in our DFT code, with a search for lower electronic states, 2 runs (216 atoms): 302 to 932 s each on 16 vCPUs (AMD EPYC).", "LDA relaxation of the unit cell in our DFT code, with starts or steps proposed by the learned potential PET-MAD, and its Berry phases (12 atoms): 55 s on 8 vCPUs (AMD EPYC).", "LDA single points in our DFT code, with a search for lower electronic states, 2 runs (216 atoms): 310 to 1,261 s each on 16 vCPUs (AMD EPYC, Intel Xeon).", "HSE06 relaxation of the unit cell in our DFT code, with starts or steps proposed by the learned potential PET-MAD (12 atoms): 63 s on 8 vCPUs (AMD EPYC).", "HSE06 single points in our DFT code, with a search for lower electronic states (216 atoms): 168 s on one H200.", "HSE06 single points in our DFT code, with a search for lower electronic states (216 atoms): 313 s on one H100."]}